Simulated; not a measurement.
{"material": "In₀.₇₅Al₀.₂₅P/Si₀.₀₃₁₂₅Ge₀.₉₆₈₇₅ on Ge(110)", "family": "junctions between semiconductors of different families", "design": {"substrate": "Ge", "face": "110", "first": "In0.75Al0.25P", "second": "Si0.03125Ge0.96875"}, "junction": "In₀.₇₅Al₀.₂₅P/Si₀.₀₃₁₂₅Ge₀.₉₆₈₇₅ on Ge(110)", "substrate": "Ge", "face": "110", "method": "VASP. Each layer is strained to the substrate's lattice and relaxed in r²SCAN+rVV10. Its band edges are HSE06's, plus the shift that spin–orbit coupling gives the valence edge in r²SCAN. A superlattice of the two, relaxed in r²SCAN, lines them up. An alloy's conduction edge is the centre of its lowest unfolded valley. Its valence edge comes from the centre of its cell's three top levels, split again by the standard three-band formula, with its parents' calculated splitting under this strain and the cell's own strength of spin–orbit coupling.", "check_against_measurements": {"summary": "Against 14 measured junctions between families, the barrier for holes missed by 0.38 eV on average and by up to 0.75. Ten have germanium or its tin alloy as one side, six of them from one laboratory, and all ten steps came out too large in size. Only two join a III–V to a II–VI, and both came out about 0.2 eV too small. The other two, with silicon and copper chloride, came out 0.6 eV too small, and silicon-rich layers were left out of these rules after that was seen. Ten were measured on (001), where the offset depends on the interface's make-up, and all were calculated on (110). Barriers for electrons missed by 0.34 on average, their changes were no better than predicting none, and the gaps weren't scored.", "properties": {"barrier for holes": {"bar": "missed, with values 0.38 eV off on average against a bar of 0.34, though its error in a change is 0.17 where predicting no change has 0.49", "least_change_taken_as_resolved": "0.65 eV"}}, "failed": {"barrier for electrons": "an error in a change of 0.34 eV, against a bar of 0.17 and 0.33 for predicting no change"}}, "limits": "The atoms are at rest and the interfaces abrupt. Each layer is taken as coherent and uniform, whether or not it could be grown so. This method's gaps are mostly too small, by up to about 0.3 eV in cubic III–V compounds, 0.5 in cubic II–VI ones and 0.9 in ZnO, so it can close a narrow gap that is really open. Real interfaces between families mix and dope each other, which is left out. Against the centre of the top levels in cells of 256 atoms, in r²SCAN without spin–orbit coupling, an alloy's valence edge was mostly within 0.04 eV, but up to 0.12 too low in alloys of very unlike anions, whose highest, partly localised level lay up to 0.18 above it. The small cell also mixes the valleys, so the conduction edge can lie 0.3 eV above the cell's lowest level, and is then uncertain by about 0.1.", "definition": "A barrier is the step in energy that a carrier meets in passing from the first layer into the second, as the mean of the superlattice's two interfaces. For electrons it is the second layer's conduction edge less the first's, and for holes the first layer's valence edge less the second's.", "barriers_eV": {"HSE06": {"electrons": -0.218, "holes": -0.902}, "HSE06 with spin–orbit coupling": {"electrons": -0.218, "holes": -0.981}}, "alignment_as_calculated": "of type I, with both carriers in the second layer, though its smaller barrier is near enough to zero for the method's error to change the type", "first_layer": {"material": "In0.75Al0.25P", "cell": "one special quasirandom structure of 32 atoms", "unstrained_a_by_Vegards_law_A": 5.78, "mean_strain_in_plane_percent": -2.25, "strain_along_growth_axis_percent": 1.51, "mean_tensile_stress_in_plane_GPa": -3.2, "mean_bond_lengths_A": {"Al–P": 2.367, "In–P": 2.519}, "band_gap_eV": {"HSE06": 1.931, "HSE06 with spin–orbit coupling": 1.922}, "HSE06_valleys_above_conduction_edge_eV": {"X": [0.28, 0.3, 0.0], "Γ": [0.08], "Δ": [0.37, 0.37, 0.08], "L": [0.68, 0.69, 0.33, 0.32]}, "splitting_of_top_two_valence_bands_from_its_parents_under_this_strain_eV": 0.077, "small_cells_own_highest_level_above_the_valence_edge_eV": 0.025, "structure_before_relaxing": {"cell_A": [[7.99, 0.0, 0.0], [0.0, 11.3, 0.0], [0.0, 0.0, 8.286]], "symbols": ["In", "P", "In", "P", "In", "P", "In", "P", "In", "P", "In", "P", "Al", "P", "Al", "P", "In", "P", "In", "P", "Al", "P", "In", "P", "In", "P", "In", "P", "Al", "P", "In", "P"], "positions_A": [[0.0, 0.0, 1.036], [0.0, 1.412, 3.107], [1.998, 2.825, 3.107], [1.998, 4.238, 1.036], [0.0, 0.0, 5.179], [0.0, 1.412, 7.251], [1.998, 2.825, 7.251], [1.998, 4.238, 5.179], [0.0, 5.65, 1.036], [0.0, 7.062, 3.107], [1.998, 8.475, 3.107], [1.998, 9.888, 1.036], [0.0, 5.65, 5.179], [0.0, 7.062, 7.251], [1.998, 8.475, 7.251], [1.998, 9.888, 5.179], [3.995, 0.0, 1.036], [3.995, 1.412, 3.107], [5.993, 2.825, 3.107], [5.993, 4.238, 1.036], [3.995, 0.0, 5.179], [3.995, 1.412, 7.251], [5.993, 2.825, 7.251], [5.993, 4.238, 5.179], [3.995, 5.65, 1.036], [3.995, 7.062, 3.107], [5.993, 8.475, 3.107], [5.993, 9.888, 1.036], [3.995, 5.65, 5.179], [3.995, 7.062, 7.251], [5.993, 8.475, 7.251], [5.993, 9.888, 5.179]]}, "structure_after_relaxing": {"cell_A": [[7.99, 0.0, 0.0], [0.0, 11.3, 0.0], [0.0, 0.0, 8.298]], "symbols": ["In", "P", "In", "P", "In", "P", "In", "P", "In", "P", "In", "P", "Al", "P", "Al", "P", "In", "P", "In", "P", "Al", "P", "In", "P", "In", "P", "In", "P", "Al", "P", "In", "P"], "positions_A": [[0.025, -0.018, 1.02], [0.008, 1.391, 3.117], [2.019, 2.87, 3.169], [2.008, 4.195, 1.038], [0.024, -0.005, 5.203], [-0.001, 1.421, 7.256], [2.021, 2.876, 7.204], [1.997, 4.399, 5.186], [0.016, 5.706, 1.015], [0.002, 6.981, 3.221], [2.014, 8.478, 3.163], [2.001, 9.718, 0.932], [0.015, 5.697, 5.2], [0.097, 7.068, 7.141], [2.014, 8.455, 7.209], [2.098, 9.866, 5.295], [3.972, -0.008, 1.021], [3.981, 1.3, 3.226], [5.967, 2.87, 3.173], [5.983, 4.222, 1.035], [3.974, -0.01, 5.204], [3.995, 1.329, 7.147], [5.968, 2.881, 7.209], [5.992, 4.425, 5.201], [3.981, 5.708, 1.015], [3.993, 6.952, 3.215], [5.977, 8.468, 3.168], [5.992, 9.809, 1.039], [3.98, 5.689, 5.201], [3.897, 7.04, 7.15], [5.978, 8.464, 7.207], [5.895, 9.961, 5.188]]}}, "second_layer": {"material": "Si0.03125Ge0.96875", "cell": "one special quasirandom structure of 32 atoms", "unstrained_a_by_Vegards_law_A": 5.643, "mean_strain_in_plane_percent": 0.12, "strain_along_growth_axis_percent": -0.03, "mean_tensile_stress_in_plane_GPa": 0.3, "mean_bond_lengths_A": {"Ge–Ge": 2.448, "Si–Ge": 2.41}, "band_gap_eV": {"HSE06": 0.812, "HSE06 with spin–orbit coupling": 0.724}, "HSE06_valleys_above_conduction_edge_eV": {"L": [0.0, 0.0, 0.02, 0.02], "Γ": [0.15], "Δ": [0.22, 0.22, 0.22], "X": [0.4, 0.4, 0.39]}, "splitting_of_top_two_valence_bands_from_its_parents_under_this_strain_eV": 0.01, "small_cells_own_highest_level_above_the_valence_edge_eV": -0.0, "structure_before_relaxing": {"cell_A": [[7.99, 0.0, 0.0], [0.0, 11.3, 0.0], [0.0, 0.0, 7.974]], "symbols": ["Si", "Ge", "Ge", "Ge", "Ge", "Ge", "Ge", "Ge", "Ge", "Ge", "Ge", "Ge", "Ge", "Ge", "Ge", "Ge", "Ge", "Ge", "Ge", "Ge", "Ge", "Ge", "Ge", "Ge", "Ge", "Ge", "Ge", "Ge", "Ge", "Ge", "Ge", "Ge"], "positions_A": [[0.0, 0.0, 0.997], [0.0, 1.412, 2.99], [1.998, 2.825, 2.99], [1.998, 4.238, 0.997], [0.0, 0.0, 4.984], [0.0, 1.412, 6.978], [1.998, 2.825, 6.978], [1.998, 4.238, 4.984], [0.0, 5.65, 0.997], [0.0, 7.062, 2.99], [1.998, 8.475, 2.99], [1.998, 9.888, 0.997], [0.0, 5.65, 4.984], [0.0, 7.062, 6.978], [1.998, 8.475, 6.978], [1.998, 9.888, 4.984], [3.995, 0.0, 0.997], [3.995, 1.412, 2.99], [5.993, 2.825, 2.99], [5.993, 4.238, 0.997], [3.995, 0.0, 4.984], [3.995, 1.412, 6.978], [5.993, 2.825, 6.978], [5.993, 4.238, 4.984], [3.995, 5.65, 0.997], [3.995, 7.062, 2.99], [5.993, 8.475, 2.99], [5.993, 9.888, 0.997], [3.995, 5.65, 4.984], [3.995, 7.062, 6.978], [5.993, 8.475, 6.978], [5.993, 9.888, 4.984]]}, "structure_after_relaxing": {"cell_A": [[7.99, 0.0, 0.0], [0.0, 11.3, 0.0], [0.0, 0.0, 7.978]], "symbols": ["Si", "Ge", "Ge", "Ge", "Ge", "Ge", "Ge", "Ge", "Ge", "Ge", "Ge", "Ge", "Ge", "Ge", "Ge", "Ge", "Ge", "Ge", "Ge", "Ge", "Ge", "Ge", "Ge", "Ge", "Ge", "Ge", "Ge", "Ge", "Ge", "Ge", "Ge", "Ge"], "positions_A": [[-0.0, -0.001, 0.997], [0.0, 1.39, 2.965], [1.993, 2.818, 2.988], [1.998, 4.238, 0.997], [0.0, -0.001, 4.986], [-0.0, 1.39, 7.008], [1.993, 2.818, 6.985], [1.993, 4.231, 4.986], [0.0, 5.649, 0.997], [0.0, 7.063, 2.992], [1.993, 8.481, 2.988], [1.971, 9.91, 0.997], [0.0, 5.649, 4.986], [0.0, 7.063, 6.981], [1.993, 8.481, 6.985], [1.997, 9.888, 4.986], [3.995, -0.0, 0.997], [3.995, 1.414, 2.991], [5.997, 2.818, 2.988], [5.993, 4.238, 0.997], [3.995, -0.0, 4.986], [3.995, 1.414, 6.981], [5.997, 2.818, 6.985], [5.998, 4.231, 4.986], [3.995, 5.65, 0.997], [3.995, 7.07, 2.987], [5.997, 8.481, 2.988], [6.02, 9.91, 0.997], [3.995, 5.649, 4.986], [3.995, 7.07, 6.985], [5.997, 8.481, 6.985], [5.993, 9.888, 4.986]]}}, "superlattice_before_relaxing": {"cell_A": [[7.99, 0.0, 0.0], [0.0, 11.3, 0.0], [0.0, 0.0, 32.552]], "symbols": ["In", "P", "In", "P", "In", "P", "In", "P", "In", "P", "In", "P", "Al", "P", "Al", "P", "In", "P", "In", "P", "Al", "P", "In", "P", "In", "P", "In", "P", "Al", "P", "In", "P", "In", "P", "In", "P", "In", "P", "In", "P", "In", "P", "In", "P", "Al", "P", "Al", "P", "In", "P", "In", "P", "Al", "P", "In", "P", "In", "P", "In", "P", "Al", "P", "In", "P", "Si", "Ge", "Ge", "Ge", "Ge", "Ge", "Ge", "Ge", "Ge", "Ge", "Ge", "Ge", "Ge", "Ge", "Ge", "Ge", "Ge", "Ge", "Ge", "Ge", "Ge", "Ge", "Ge", "Ge", "Ge", "Ge", "Ge", "Ge", "Ge", "Ge", "Ge", "Ge", "Si", "Ge", "Ge", "Ge", "Ge", "Ge", "Ge", "Ge", "Ge", "Ge", "Ge", "Ge", "Ge", "Ge", "Ge", "Ge", "Ge", "Ge", "Ge", "Ge", "Ge", "Ge", "Ge", "Ge", "Ge", "Ge", "Ge", "Ge", "Ge", "Ge", "Ge", "Ge"], "positions_A": [[0.025, 11.282, 1.02], [0.008, 1.391, 3.117], [2.019, 2.87, 3.169], [2.008, 4.195, 1.038], [0.024, 11.295, 5.203], [7.989, 1.421, 7.256], [2.021, 2.876, 7.204], [1.997, 4.399, 5.186], [0.016, 5.706, 1.015], [0.002, 6.981, 3.221], [2.014, 8.478, 3.163], [2.001, 9.718, 0.932], [0.015, 5.697, 5.2], [0.097, 7.068, 7.141], [2.014, 8.455, 7.209], [2.098, 9.866, 5.295], [3.972, 11.292, 1.021], [3.981, 1.3, 3.226], [5.967, 2.87, 3.173], [5.983, 4.222, 1.035], [3.974, 11.29, 5.204], [3.995, 1.329, 7.147], [5.968, 2.881, 7.209], [5.992, 4.425, 5.201], [3.981, 5.708, 1.015], [3.993, 6.952, 3.215], [5.977, 8.468, 3.168], [5.992, 9.809, 1.039], [3.98, 5.689, 5.201], [3.897, 7.04, 7.15], [5.978, 8.464, 7.207], [5.895, 9.961, 5.188], [0.025, 11.282, 9.318], [0.008, 1.391, 11.415], [2.019, 2.87, 11.467], [2.008, 4.195, 9.336], [0.024, 11.295, 13.501], [7.989, 1.421, 15.554], [2.021, 2.876, 15.502], [1.997, 4.399, 13.484], [0.016, 5.706, 9.313], [0.002, 6.981, 11.519], [2.014, 8.478, 11.461], [2.001, 9.718, 9.23], [0.015, 5.697, 13.498], [0.097, 7.068, 15.439], [2.014, 8.455, 15.507], [2.098, 9.866, 13.593], [3.972, 11.292, 9.319], [3.981, 1.3, 11.524], [5.967, 2.87, 11.471], [5.983, 4.222, 9.333], [3.974, 11.29, 13.502], [3.995, 1.329, 15.445], [5.968, 2.881, 15.507], [5.992, 4.425, 13.499], [3.981, 5.708, 9.313], [3.993, 6.952, 11.513], [5.977, 8.468, 11.466], [5.992, 9.809, 9.337], [3.98, 5.689, 13.499], [3.897, 7.04, 15.448], [5.978, 8.464, 15.505], [5.895, 9.961, 13.486], [7.99, 11.299, 17.593], [0.0, 1.39, 19.561], [1.993, 2.818, 19.584], [1.998, 4.238, 17.593], [0.0, 11.299, 21.582], [0.0, 1.39, 23.604], [1.993, 2.818, 23.581], [1.993, 4.231, 21.582], [0.0, 5.649, 17.593], [0.0, 7.063, 19.588], [1.993, 8.481, 19.584], [1.971, 9.91, 17.593], [0.0, 5.649, 21.582], [0.0, 7.063, 23.577], [1.993, 8.481, 23.581], [1.997, 9.888, 21.582], [3.995, 11.3, 17.593], [3.995, 1.414, 19.587], [5.997, 2.818, 19.584], [5.993, 4.238, 17.593], [3.995, 11.3, 21.582], [3.995, 1.414, 23.577], [5.997, 2.818, 23.581], [5.998, 4.231, 21.582], [3.995, 5.65, 17.593], [3.995, 7.07, 19.583], [5.997, 8.481, 19.584], [6.02, 9.91, 17.593], [3.995, 5.649, 21.582], [3.995, 7.07, 23.581], [5.997, 8.481, 23.581], [5.993, 9.888, 21.582], [7.99, 11.299, 25.571], [0.0, 1.39, 27.539], [1.993, 2.818, 27.562], [1.998, 4.238, 25.571], [0.0, 11.299, 29.56], [0.0, 1.39, 31.582], [1.993, 2.818, 31.559], [1.993, 4.231, 29.56], [0.0, 5.649, 25.571], [0.0, 7.063, 27.566], [1.993, 8.481, 27.562], [1.971, 9.91, 25.571], [0.0, 5.649, 29.56], [0.0, 7.063, 31.555], [1.993, 8.481, 31.559], [1.997, 9.888, 29.56], [3.995, 11.3, 25.571], [3.995, 1.414, 27.565], [5.997, 2.818, 27.562], [5.993, 4.238, 25.571], [3.995, 11.3, 29.56], [3.995, 1.414, 31.555], [5.997, 2.818, 31.559], [5.998, 4.231, 29.56], [3.995, 5.65, 25.571], [3.995, 7.07, 27.561], [5.997, 8.481, 27.562], [6.02, 9.91, 25.571], [3.995, 5.649, 29.56], [3.995, 7.07, 31.559], [5.997, 8.481, 31.559], [5.993, 9.888, 29.56]]}, "superlattice_after_relaxing": {"cell_A": [[7.99, 0.0, 0.0], [0.0, 11.3, 0.0], [0.0, 0.0, 32.552]], "symbols": ["In", "P", "In", "P", "In", "P", "In", "P", "In", "P", "In", "P", "Al", "P", "Al", "P", "In", "P", "In", "P", "Al", "P", "In", "P", "In", "P", "In", "P", "Al", "P", "In", "P", "In", "P", "In", "P", "In", "P", "In", "P", "In", "P", "In", "P", "Al", "P", "Al", "P", "In", "P", "In", "P", "Al", "P", "In", "P", "In", "P", "In", "P", "Al", "P", "In", "P", "Si", "Ge", "Ge", "Ge", "Ge", "Ge", "Ge", "Ge", "Ge", "Ge", "Ge", "Ge", "Ge", "Ge", "Ge", "Ge", "Ge", "Ge", "Ge", "Ge", "Ge", "Ge", "Ge", "Ge", "Ge", "Ge", "Ge", "Ge", "Ge", "Ge", "Ge", "Ge", "Si", "Ge", "Ge", "Ge", "Ge", "Ge", "Ge", "Ge", "Ge", "Ge", "Ge", "Ge", "Ge", "Ge", "Ge", "Ge", "Ge", "Ge", "Ge", "Ge", "Ge", "Ge", "Ge", "Ge", "Ge", "Ge", "Ge", "Ge", "Ge", "Ge", "Ge", "Ge"], "positions_A": [[-0.0, 11.245, 1.011], [0.004, 1.247, 3.175], [2.018, 2.722, 3.15], [2.001, 4.064, 0.987], [0.025, 11.137, 5.248], [7.989, 1.265, 7.301], [2.021, 2.723, 7.207], [1.996, 4.247, 5.184], [-0.004, 5.595, 1.062], [-0.0, 6.824, 3.284], [2.017, 8.312, 3.196], [2.001, 9.705, 1.044], [0.015, 5.548, 5.253], [0.098, 6.915, 7.189], [2.015, 8.301, 7.237], [2.1, 9.707, 5.326], [3.993, 11.26, 1.076], [3.983, 1.165, 3.32], [5.967, 2.716, 3.19], [5.987, 4.051, 1.011], [3.977, 11.132, 5.264], [3.997, 1.175, 7.197], [5.97, 2.729, 7.221], [5.993, 4.279, 5.216], [3.997, 5.595, 1.02], [3.994, 6.779, 3.256], [5.972, 8.306, 3.138], [5.988, 9.707, 1.007], [3.979, 5.538, 5.247], [3.897, 6.887, 7.195], [5.979, 8.315, 7.208], [5.895, 9.799, 5.173], [0.024, 11.133, 9.372], [0.01, 1.237, 11.483], [2.018, 2.723, 11.475], [2.01, 4.041, 9.343], [0.02, 11.138, 13.576], [7.99, 1.276, 15.663], [2.027, 2.786, 15.573], [1.995, 4.237, 13.495], [0.016, 5.551, 9.355], [0.004, 6.829, 11.561], [2.014, 8.323, 11.458], [2.002, 9.572, 9.247], [0.014, 5.534, 13.534], [0.087, 6.935, 15.481], [2.008, 8.351, 15.514], [2.1, 9.711, 13.576], [3.975, 11.141, 9.363], [3.98, 1.154, 11.563], [5.969, 2.717, 11.477], [5.984, 4.069, 9.345], [3.979, 11.131, 13.53], [3.996, 1.199, 15.474], [5.963, 2.787, 15.563], [5.995, 4.261, 13.5], [3.983, 5.556, 9.359], [3.993, 6.797, 11.567], [5.978, 8.312, 11.467], [5.992, 9.656, 9.343], [3.982, 5.527, 13.555], [3.909, 6.916, 15.52], [5.983, 8.396, 15.574], [5.894, 9.8, 13.483], [8.015, 11.369, 17.573], [0.009, 1.529, 19.502], [1.99, 2.966, 19.601], [2.007, 4.357, 17.62], [-0.002, 11.457, 21.541], [0.001, 1.546, 23.563], [1.994, 2.972, 23.582], [1.995, 4.379, 21.585], [0.018, 5.765, 17.547], [0.004, 7.231, 19.524], [1.989, 8.654, 19.555], [1.956, 9.923, 17.468], [-0.002, 5.791, 21.518], [-0.001, 7.211, 23.522], [1.994, 8.631, 23.556], [1.995, 10.047, 21.558], [3.97, 11.345, 17.534], [3.989, 1.56, 19.492], [6.002, 2.965, 19.563], [5.984, 4.389, 17.588], [3.998, 11.455, 21.516], [3.995, 1.565, 23.527], [5.997, 2.971, 23.575], [5.996, 4.367, 21.567], [3.979, 5.774, 17.588], [3.991, 7.255, 19.539], [6.001, 8.645, 19.596], [6.032, 10.022, 17.597], [3.998, 5.795, 21.523], [3.996, 7.218, 23.529], [5.997, 8.631, 23.577], [5.996, 10.042, 21.587], [7.991, 11.452, 25.522], [0.001, 1.543, 27.479], [1.993, 2.97, 27.56], [1.999, 4.393, 25.569], [-0.0, 11.46, 29.49], [-0.0, 1.521, 31.498], [1.997, 2.913, 31.507], [1.996, 4.402, 29.556], [0.0, 5.804, 25.528], [-0.001, 7.215, 27.526], [1.992, 8.634, 27.561], [1.968, 10.06, 25.557], [-0.0, 5.812, 29.525], [-0.003, 7.174, 31.543], [1.996, 8.568, 31.535], [1.995, 10.053, 29.571], [3.995, 11.45, 25.526], [3.994, 1.563, 27.525], [5.997, 2.97, 27.56], [5.991, 4.393, 25.565], [3.994, 11.458, 29.524], [3.994, 1.52, 31.541], [5.991, 2.912, 31.518], [5.994, 4.401, 29.561], [3.994, 5.806, 25.526], [3.995, 7.227, 27.512], [5.998, 8.634, 27.561], [6.022, 10.063, 25.566], [3.994, 5.812, 29.504], [3.996, 7.18, 31.517], [5.992, 8.571, 31.514], [5.994, 10.056, 29.561]]}, "run_times": ["r²SCAN+rVV10 relaxation of a strained layer in VASP, 2 runs (32 atoms): 1,645 to 2,300 s each on 16 vCPUs (AMD EPYC).", "r²SCAN and HSE06 levels of a strained layer in VASP, 2 runs (32 atoms): 2,006 to 3,986 s each on 16 vCPUs (AMD EPYC).", "r²SCAN levels of a strained layer, without and with spin–orbit coupling, in VASP, 2 runs (32 atoms): 690 to 894 s each on 16 vCPUs (AMD EPYC, Intel Xeon).", "r²SCAN relaxation of the superlattice in VASP (128 atoms): 2,290 s on 60 vCPUs (AMD EPYC)."]}